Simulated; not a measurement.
{"formula": "Nb2P", "space_group": "Pnma", "property": "orbital make-up of the electronic states", "method": {"name": "r²SCAN, with Löwdin's projections of the states", "program": "our DFT code", "known_error": "In our tests on 61 crystals, our DFT code and VASP agreed within 0.05 eV on a centre and 1 point on a share nine times in ten, but another choice of orbitals often changes a share by 10 to 60% of itself, and typically moves a centre by 0.1 eV, or by 0.3 for an early metal's d and 0.7 for a metal's p."}, "notes": ["Our DFT code projects the states on free atoms' orbitals, made orthogonal by Löwdin's method, and our own script averages over energy, so counts and shares are approximate.", "A shell's centre is the mean energy of the middle 80% of its filled states, over all its element's atoms, and its marks are the means around their 10% and 90% points. Its count includes its share of the bonds, so a formally empty shell has one too.", "Energies are from the Fermi level, and states are counted down to −17 eV. A shell may have gaps between its marks, so its centre is a mean and needn't be a level. Weight in a distant band can pull a mark far out, and the centre too.", "Densities of states are of both spins, and are converged to about 5%, except beside narrow peaks and in dips. Those at the Fermi level are averaged over about 0.1 eV, so beside a steep edge they take in its tail.", "The rest of the states lies in shells that aren't named, such as most elements' outer s, or in no orbital, as between the atoms. Most metals' empty p shells aren't projected on, so their neighbours' counts and shares take in part of that weight."], "caution": "The crystal's structure or ground state is in some doubt; see the notes after the results.", "values": {"filled_shells": {"Nb 4d": {"electrons_per_atom": 4.4, "centre_eV": -2.95, "lower_mark_eV": -6.9, "upper_mark_eV": -0.7}, "P 3p": {"electrons_per_atom": 3.5, "centre_eV": -5.17, "lower_mark_eV": -6.6, "upper_mark_eV": -2.9}}, "states_at_the_fermi_level_per_eV_per_atom": 0.52, "mean_states_per_eV_per_atom_in_ranges_from_the_fermi_level": {"−1.5 to 0 eV": 0.4, "−0.3 to 0 eV": 0.5, "0 to 0.3 eV": 0.6, "0 to 1.5 eV": 0.72}, "shares_at_the_fermi_level_percent": {"Nb 4d": 87, "P 3p": 6, "the rest": 7}, "states_at_the_fermi_level_per_eV_per_atom_of_its_element": {"Nb 4d": 0.67, "P 3p": 0.089}}, "structure": {"cell": {"a": 6.671, "b": 3.457, "c": 8.247}, "sites": [["Nb", "4c", 0.0288, 0.25, 0.1704], ["Nb", "4c", 0.1479, 0.25, 0.5579], ["P", "4c", 0.2635, 0.25, 0.8515]], "relaxed_in": "r²SCAN", "starting_structure": "a calculated one from the Alexandria database"}, "ground_state": {"method": "r²SCAN", "program": "our DFT code", "energy_above_hull_meV_per_atom": 56, "magnetic_order": "none"}, "notes_on_the_results": {"notes": ["Within 1.5 eV of the Fermi level the density of states, per eV and atom and averaged over about 0.1 eV, is highest (0.86) at the upper end of that range. Within 1.5 eV of the Fermi level it is lowest (0.26) at −1.20 eV.", "The remaining notes are on the crystal's structure and ground state.", "The crystal lies 56 meV per atom above another structure of this formula, one from the Materials Project in space group Pmma."]}, "run_times": {"this_property": ["Our DFT code, r²SCAN single point with density of states (12 atoms, 300 k-points, 1,520-point k-mesh for the density of states): 31 s on 16 vCPUs (Intel Xeon)."]}}